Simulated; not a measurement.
{"formula": "FeSn", "space_group": "Pmma", "property": "orbital make-up of the electronic states", "method": {"name": "r²SCAN, with Löwdin's projections of the states", "program": "our DFT code", "known_error": "In our tests on 61 crystals, our DFT code and VASP agreed within 0.05 eV on a centre and 1 point on a share nine times in ten, but another choice of orbitals often changes a share by 10 to 60% of itself, and typically moves a centre by 0.1 eV, or by 0.3 for an early metal's d and 0.7 for a metal's p."}, "notes": ["Our DFT code projects the states on free atoms' orbitals, made orthogonal by Löwdin's method, and our own script averages over energy, so counts and shares are approximate.", "A shell's centre is the mean energy of the middle 80% of its filled states, over all its element's atoms, and its marks are the means around their 10% and 90% points. Its count includes its share of the bonds, so a formally empty shell has one too.", "Energies are from the Fermi level, and states are counted down to −12 eV, or −17 for Sn 5s and Sn 5p. A shell may have gaps between its marks, so its centre is a mean and needn't be a level. Weight in a distant band can pull a mark far out, and the centre too.", "Densities of states are of both spins, and are converged to about 5%, except beside narrow peaks and in dips. Those at the Fermi level are averaged over about 0.1 eV, so beside a steep edge they take in its tail.", "The rest of the states lies in shells that aren't named, such as most elements' outer s, or in no orbital, as between the atoms. Most metals' empty p shells aren't projected on, so their neighbours' counts and shares take in part of that weight.", "These states are calculated without spin–orbit coupling, which would split Sn 5p.", "The remaining notes are on the crystal's structure and ground state.", "r²SCAN puts the magnetic metals Cr, Fe and Co too low in energy beside many of their compounds, so one that has been made can seem unstable, most of all where that element is among its competing phases. r²SCAN puts grey tin, the reference for Sn, about 0.1 eV per atom too far below white tin, the metal (against the real difference in Mehl et al., arXiv:2010.07168). So a metal's formation energy can be about 0.1 eV too high for each Sn atom, as our fit to measured intermetallics also finds, with a wide scatter. That changes its energy above the hull only where elemental Sn is a competing phase.", "r²SCAN can give a metal moments that are too large, or that the real one lacks, and can choose the wrong order."], "caution": "The crystal's structure or ground state is in some doubt; see the notes after the results.", "structure": {"cell": {"a": 5.072, "b": 3.997, "c": 7.292}, "sites": [["Fe", "2a", 0, 0, 0], ["Fe", "2f", 0.25, 0.5, 0.1214], ["Sn", "2e", 0.25, 0, 0.3705], ["Sn", "2f", 0.25, 0.5, 0.7607]], "relaxed_in": "r²SCAN", "starting_structure": "a calculated one from the Open Quantum Materials Database"}, "values": {"filled_shells": {"Fe 3d": {"electrons_per_atom": 6.8, "centre_eV": -2.68, "lower_mark_eV": -4.5, "upper_mark_eV": -0.9}, "Sn 5s": {"electrons_per_atom": 1.6, "centre_eV": -7.15, "lower_mark_eV": -10.0, "upper_mark_eV": -2.0}, "Sn 5p": {"electrons_per_atom": 2.7, "centre_eV": -3.34, "lower_mark_eV": -7.7, "upper_mark_eV": -0.7}}, "states_at_the_fermi_level_per_eV_per_atom": 0.49, "mean_states_per_eV_per_atom_in_ranges_from_the_fermi_level": {"−1.5 to 0 eV": 0.79, "−0.3 to 0 eV": 0.48, "0 to 0.3 eV": 0.46, "0 to 1.5 eV": 0.68}, "shares_at_the_fermi_level_percent": {"Fe 3d": 55, "Sn 5p": 29, "Sn 5s": 8, "the rest": 8}, "states_at_the_fermi_level_per_eV_per_atom_of_its_element": {"Fe 3d": 0.54, "Sn 5s": 0.076, "Sn 5p": 0.29}}, "ground_state": {"method": "r²SCAN", "program": "our DFT code", "energy_above_hull_meV_per_atom": 151, "magnetic_order": "ferromagnetic"}, "repeats": [{"of": "the analysis of the shells", "report": ["Our own script projected VASP's r²SCAN states of our DFT code's structure on free atoms' orbitals, made orthogonal by Löwdin's method, so counts and shares are approximate.", "Filled states per atom, of the shells that this analysis covers, with their centre, and in brackets their mean energies around the 10% and the 90% mark: Fe 3d, 6.8 electrons at −2.69 eV (−4.54 to −0.86); Sn 5s, 1.6 electrons at −7.13 eV (−9.99 to −2.01); Sn 5p, 2.7 electrons at −3.37 eV (−7.81 to −0.74).", "Energies are from the Fermi level, and states are counted down to −12 eV, or −17 for Sn 5s and Sn 5p. A shell may have gaps between its marks, and a little weight in a distant band can pull either one far out."]}, {"of": "the analysis of the Fermi level", "report": ["Our own script projected VASP's r²SCAN states of our DFT code's structure on free atoms' orbitals, made orthogonal by Löwdin's method, so counts and shares are approximate.", "States at the Fermi level, per eV and per atom of each element: Fe 3d 0.526, Sn 5s 0.075 and Sn 5p 0.277. So the states there are 55% Fe 3d, 8% Sn 5s, 29% Sn 5p and 8% in other orbitals.", "All the states, of both spins, per eV and atom: 0.477 at the Fermi level. Below it they average 0.478 over 0.3 eV and 0.792 over 1.5 eV, and above it 0.462 and 0.679.", "Within 1.5 eV of the Fermi level, and averaged over about 0.1 eV, that density is highest (1.07) at −1.30 eV. It is lowest (0.44) at +0.35 eV."]}], "notes_on_the_results": {"notes": ["Within 1.5 eV of the Fermi level the density of states, per eV and atom and averaged over about 0.1 eV, is highest (1.07) at −1.30 eV. Within 1.5 eV of the Fermi level it is lowest (0.44) at +0.35 eV.", "The remaining notes are on the crystal's structure and ground state.", "Another structure of this formula, a measured one (COD 1523159) in space group P6/mmm, lies 83 meV per atom below the crystal."]}, "run_times": {"this_property": ["Our DFT code, r²SCAN single point with density of states (8 atoms, 315 k-points, 1,989-point k-mesh for the density of states, spin-polarised): 50 s on 16 vCPUs (AMD EPYC)."]}}